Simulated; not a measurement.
{"formula": "YVO4", "space_group": "I4_1/amd", "property": "the optical frequencies, with the atoms that move in each", "method": {"name": "lattice dynamics at Γ, starting from the crystal as relaxed in revTPSS", "program": "VASP 6.6.1", "run_in": "revTPSS", "as_run": ["VASP calculated the vibrations at Γ from displacements in revTPSS, for the relaxed crystal."], "in_general": "The harmonic frequencies at the zone centre of the primitive cell are calculated in the ground state's own method and magnetic order, for a metal or an insulator. They leave out the longitudinal shift, anharmonicity and the rest of the zone, so they can't show that a crystal is stable. Against 15 or more crystals' measurements, r²SCAN's and HSE06's highest frequency was typically 2 or 3% off, more if soft. Our DFT code gives the force constants, or VASP the forces on displaced atoms, from which our own scripts take them. The scripts impose the crystal's symmetry and the acoustic sum rule, and find the modes."}, "notes": ["VASP calculated the vibrations at Γ from displacements in revTPSS, for the relaxed crystal."], "structure": {"origin_choice": 2, "cell": {"a": 7.165, "c": 6.289}, "sites": [["Y", "4a", 0, 0.75, 0.125], ["V", "4b", 0, 0.25, 0.375], ["O", "16h", 0, 0.0657, 0.2005]], "relaxed_in": "revTPSS", "starting_structure": "a measured one from the Crystallography Open Database"}, "values": {"lowest_optical_vibration_at_Γ_in_cm⁻¹": 92, "highest_vibration_at_Γ_without_the_longitudinal_shift_in_cm⁻¹": 888}, "notes_on_the_results": {"notes": ["Optical vibrations at Γ in cm⁻¹, each with the element that has the largest share of its kinetic energy: 92 (100% O), 132 (×2, 41% Y), 156 (84% Y), 163 (×2, 68% O), 175 (100% O), 190 (×2, 40% O), 232 (52% Y), 250 (×2, 46% O), 256 (100% O), 258 (×2, 82% O), 260 (48% O), 300 (×2, 79% O), 335 (100% O), 371 (100% O), 377 (×2, 88% O), 440 (65% O), 442 (100% O), 474 (79% O), 776 (×2, 68% O), 804 (61% O), 811 (68% O), 830 (×2, 70% O), 872 (100% O), 888 (100% O). In a polar crystal these are the transverse frequencies.", "Each element's frequency in cm⁻¹, if one of its atoms moved in every primitive cell, all in step, with the other atoms held, as a root mean square over sites and directions: Y 181, V 503 and O 488. The root mean square of all the frequencies at Γ, with the three acoustic ones as zero, is 454 cm⁻¹."]}, "run_times": {"this_calculation": ["VASP, revTPSS forces in one displaced cell for Γ phonons, 8 runs (12 atoms, 4×4×4 k-mesh): 70 s to 2.4 min each on 16 vCPUs, summing to 14 min."]}}